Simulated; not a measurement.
{"formula": "TlPt(SO4)2", "space_group": "C2/m", "property": "a calculation that gave no result", "of": {"calculation": "magnetocrystalline anisotropy", "settings": {"functional": "r2SCAN", "self-consistent": false}}, "method": {"name": "magnetocrystalline anisotropy, for the crystal as relaxed in r²SCAN", "program": "dft"}, "notes": ["The remaining notes are on the crystal's structure and ground state.", "The magnetic orders were compared without spin–orbit coupling, which is strong on Pt, and can change which is lowest.", "r²SCAN can choose the wrong magnetic order, or give one to a crystal that really has none."], "caution": "The crystal's structure or ground state is in some doubt; see the notes after the results.", "structure": {"cell": {"a": 8.505, "b": 5.124, "c": 8.303, "beta": 92.19}, "sites": [["Tl", "2a", 0, 0, 0], ["Pt", "2c", 0, 0, 0.5], ["S", "4i", 0.3816, 0, 0.6908], ["O", "4i", 0.2709, 0, 0.5536], ["O", "4i", 0.3189, 0, 0.8506], ["O", "8j", 0.0105, 0.2627, 0.3181]], "relaxed_in": "r²SCAN", "starting_structure": "a calculated one from the Alexandria database"}, "ground_state": {"method": "r²SCAN", "program": "dft", "energy_above_hull_meV_per_atom": 15, "magnetic_order": "antiferromagnetic"}, "notes_on_the_results": {"notes": ["The anisotropy is not settled, since second variation couldn't be solved, and self-consistent runs alone aren't made for an order of so low a symmetry. The finest k-mesh has 36 points, with a smearing of 0.05 eV.", "The remaining notes are on the crystal's structure and ground state.", "Without a U, the gap in r²SCAN of a compound with moments on an open d shell can be several times too narrow."]}, "run_times": {"this_calculation": ["r²SCAN single point with force-theorem magnetic anisotropy, stopped by an error (24 atoms, 36 k-points, spin-polarised): 61 s on 16 vCPUs (Intel Xeon).", "r²SCAN single point (24 atoms, 36 k-points, spin-polarised): 10 s on 16 vCPUs (AMD EPYC).", "pymatgen, Ewald sums of magnetic dipoles: 1 s on 4 vCPUs (AMD EPYC).", "Together these used 19 vCPU-minutes."]}}